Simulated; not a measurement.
{"material": "amorphous SiO₂/largely crystalline HfO₂ with an oxide layer of 50% Ge and 50% Rb, at 3.6×10¹⁴ cations/cm²", "family": "thinner and thicker dipole layers between amorphous silica and largely crystalline hafnia", "design": {"dopant": "Rb", "codopant": "Ge", "share": 50, "cations": 4}, "added_cations_1e14_per_cm2": {"Ge": 1.81, "Rb": 1.81}, "method": "Learned potentials made this structure. NEP89 quenched the two films, and PET-MAD relaxed them, and then, with every mass set to 25 u, melted the middle of the stack at 5000 K, held it at 3200 K for 4.5 ps, cooled it to 1400 K in 9 ps and then to 100 K, and relaxed it. r²SCAN at 500 eV (PAW, Γ point, dipole correction) then relaxed it for up to 12 steps, towards 0.12 eV/Å. Atoms tagged 0 stayed where the potentials put them, and those tagged 2 moved as one body. The undoped stacks' and crystalline oxides' values were calculated beforehand in the DFT code, with the same PAW files. A threshold shift is the vacuum step of a blank, which is the same stack with a layer of HfO₂, less this stack's. The blank's layer has as many cations as this one. What HSE06 adds to the blank is taken from a blank with eight. No cell was tested for whether bonds still join the silica to the hafnia.", "check_against_measurements": "At this dose the method failed its check. With La, Al and Y, mean shifts from the blank were 0.165 V off, where predicting no shift gives 0.166, though the three came out in the measured order. From the stack with no layer, which wasn't the check's zero, they were 0.05 V off. The measured values were interpolated or scaled from other doses, and the other elements and quantities are unchecked at this one. No measured shift was compared for Ge. No measured shift was compared for Rb.", "limits": "There is no silicon channel, gate metal or fixed charge, and the layer was put at the interface by hand. The potentials have no explicit long-range electrostatics. PET-MAD's energies favour large dipoles more than r²SCAN's do, so it probably exaggerates differences between layers. The slab's free faces can set its gap. The melt's height is fixed by an assumed volume for each oxide, which the added thickness mostly repeats.", "note": "This is one small glass. Its step scatters from glass to glass by 0.6 to 1.2 V, depending on the layer, so only the mean of many is a prediction. A state's shares are as the DFT code divides it among the atoms, and another division would give other shares.", "zero_of_the_shifts": "The blank only adds HfO₂ to HfO₂, which should shift nothing, yet its vacuum step lies 0.21 ± 0.05 V from that of the stack with no layer, for an unknown cause. So the zero of these shifts is unsure by about that much, and those from the blank were mostly more negative than the measured ones.", "threshold_shift_of_all_cells_V": {"mean": -0.811, "standard_error": 0.086, "cells": 125, "mean_from_the_stack_with_no_layer": -0.596}, "r2SCAN": {"vacuum_step_hafnia_less_silica_eV": 0.398, "slab_gap_eV": 3.768, "highest_filled_state_shares": {"Si": 0.0, "O": 0.96, "Hf": 0.04, "Ge": 0.0, "Rb": 0.0}, "lowest_empty_state_shares": {"Si": 0.19, "O": 0.7, "Hf": 0.04, "Ge": 0.04, "Rb": 0.03}, "threshold_shift_V": -2.37, "largest_force_left_eV_per_angstrom": 0.863, "dopants": {"Ge": {"effective_coordination_number": 3.81, "oxygen_bond_angstrom": 1.739, "share_of_its_oxygens_on_Si": 0.5, "share_of_its_oxygens_on_Hf": 0.5}, "Rb": {"effective_coordination_number": 7.99, "oxygen_bond_angstrom": 3.079, "share_of_its_oxygens_on_Si": 0.71, "share_of_its_oxygens_on_Hf": 0.41}}, "Si_O_Si_bridges": 42, "oxygens_on_one_Si": 12, "O_O_bonds": 0}, "structure_from_the_learned_potentials": {"cell_angstrom": [10.5, 10.5, 28.0], "elements": "Si O O O O O Si Si Si O O Si O O O O Si O Si O O Si Si O O O Si O O Si O O Si Si O Si O Si O O Si Si Si O O O O O Si O O O O O O O O O Si O O O Si O Si O Si O O O Si O Hf Hf Hf O O O O O O O O O O O O Hf Hf Hf O O Hf Hf Hf O Hf Hf O Hf Hf O O O O O Hf O O O Hf Hf O Hf O O O Hf O Hf O O O O O O O O Hf O O O O O O Hf Hf Hf O Hf O O O O Ge Rb O Rb O O O Ge O", "tags": "111000101110100101011000000101000111100011001001010100101011011010010101222211222112211111121122212121211122111121112212211112222212212122211122111111111", "positions_angstrom": [[8.968, 4.929, 11.457], [8.901, 5.333, 9.896], [5.746, 8.929, 10.075], [1.648, 9.165, 5.669], [3.771, 7.743, 5.291], [7.476, 1.032, 5.932], [3.336, 0.815, 11.915], [8.667, 5.42, 8.345], [9.282, 0.841, 17.752], [1.818, 0.679, 12.451], [5.367, 3.342, 11.394], [5.131, 8.196, 6.078], [9.303, 7.105, 14.385], [7.151, 5.95, 8.225], [3.136, 3.356, 7.234], [8.086, 8.638, 12.516], [9.757, 3.975, 6.323], [8.365, 3.447, 11.658], [4.71, 3.02, 7.206], [3.44, 1.799, 10.637], [1.73, 4.159, 9.596], [0.182, 9.459, 6.285], [2.316, 7.725, 5.988], [6.136, 0.165, 7.954], [9.752, 8.157, 5.948], [8.655, 4.036, 7.512], [6.038, 0.501, 6.395], [3.75, 9.835, 11.514], [9.465, 2.635, 5.518], [1.232, 3.928, 11.216], [4.958, 1.707, 6.268], [1.26, 6.576, 5.568], [10.224, 6.617, 6.133], [4.519, 8.472, 11.05], [4.305, 1.56, 13.111], [4.955, 2.294, 10.247], [9.114, 9.78, 18.062], [5.891, 5.716, 7.236], [1.317, 1.88, 8.536], [0.708, 3.971, 7.04], [6.469, 10.277, 9.543], [5.188, 3.177, 13.004], [0.189, 0.71, 8.695], [9.818, 6.382, 7.704], [9.801, 0.069, 12.306], [0.458, 9.828, 7.861], [9.933, 0.17, 5.569], [5.883, 1.005, 10.396], [9.016, 1.282, 6.286], [0.408, 2.49, 11.219], [6.062, 6.858, 6.062], [0.395, 0.14, 10.171], [9.345, 1.273, 7.906], [4.539, 5.926, 8.128], [3.531, 7.662, 9.97], [2.402, 7.455, 7.598], [8.175, 6.032, 12.305], [9.585, 5.311, 5.395], [0.464, 0.938, 11.594], [2.271, 4.039, 12.404], [4.741, 8.423, 7.649], [4.862, 7.666, 12.354], [8.017, 7.234, 13.411], [5.104, 2.772, 8.751], [8.279, 10.101, 11.876], [5.697, 9.625, 5.572], [1.774, 3.389, 8.105], [0.085, 5.038, 11.62], [5.662, 4.224, 6.637], [4.405, 4.293, 13.728], [3.788, 7.325, 8.404], [7.988, 10.105, 10.227], [4.409, 4.546, 22.269], [7.909, 9.799, 22.287], [6.159, 1.882, 21.172], [7.909, 0.767, 20.895], [8.09, 7.052, 16.955], [7.412, 0.775, 12.574], [6.16, 8.504, 22.656], [4.41, 3.293, 20.684], [7.912, 8.548, 20.702], [10.397, 1.079, 16.565], [2.775, 7.642, 18.994], [6.157, 5.694, 22.702], [6.156, 0.448, 22.708], [9.8, 4.514, 18.607], [6.004, 7.3, 19.045], [2.592, 4.926, 14.376], [0.888, 8.143, 18.497], [4.728, 7.63, 14.43], [6.386, 9.616, 18.046], [4.409, 0.766, 20.887], [9.56, 6.106, 16.119], [1.258, 3.909, 18.751], [4.408, 9.801, 22.284], [0.908, 0.767, 20.888], [0.909, 4.548, 22.274], [7.962, 3.553, 18.442], [4.411, 8.546, 20.7], [5.933, 0.972, 17.591], [7.907, 4.546, 22.272], [0.608, 7.053, 16.854], [2.659, 0.45, 22.705], [5.443, 1.539, 15.726], [4.02, 0.09, 17.754], [2.869, 5.007, 18.689], [2.66, 7.136, 21.181], [9.655, 3.254, 22.648], [0.6, 4.687, 14.954], [6.308, 4.558, 17.963], [4.506, 8.624, 18.436], [2.094, 1.088, 17.366], [9.662, 8.507, 22.658], [7.865, 8.199, 18.51], [9.61, 1.849, 18.998], [1.406, 9.81, 17.709], [7.909, 6.022, 20.889], [9.658, 1.885, 21.176], [1.33, 3.05, 16.936], [9.66, 7.138, 21.182], [2.661, 5.695, 22.702], [3.647, 4.8, 16.082], [8.779, 4.144, 16.327], [9.629, 7.372, 19.15], [2.382, 2.1, 19.042], [2.66, 3.255, 22.64], [0.904, 3.294, 20.69], [9.66, 0.45, 22.709], [2.659, 1.884, 21.17], [7.908, 3.295, 20.687], [2.621, 1.077, 15.374], [9.659, 5.695, 22.702], [0.91, 6.019, 20.888], [7.934, 1.624, 17.17], [0.909, 8.545, 20.7], [10.212, 3.013, 15.648], [0.909, 9.801, 22.283], [6.16, 7.137, 21.18], [6.158, 3.252, 22.641], [4.509, 5.459, 17.662], [4.558, 7.42, 16.758], [6.653, 7.138, 14.248], [4.41, 6.02, 20.884], [2.659, 8.507, 22.654], [8.039, 2.37, 13.018], [0.805, 9.208, 14.766], [9.465, 2.266, 13.957], [0.537, 7.649, 10.061], [4.452, 9.566, 14.514], [6.308, 2.124, 19.08], [6.607, 3.022, 13.735], [4.219, 0.735, 14.866], [2.928, 6.816, 14.186]]}, "structure_after_r2SCAN": {"cell_angstrom": [10.5, 10.5, 28.0], "elements": "Si O O O O O Si Si Si O O Si O O O O Si O Si O O Si Si O O O Si O O Si O O Si Si O Si O Si O O Si Si Si O O O O O Si O O O O O O O O O Si O O O Si O Si O Si O O O Si O Hf Hf Hf O O O O O O O O O O O O Hf Hf Hf O O Hf Hf Hf O Hf Hf O Hf Hf O O O O O Hf O O O Hf Hf O Hf O O O Hf O Hf O O O O O O O O Hf O O O O O O Hf Hf Hf O Hf O O O O Ge Rb O Rb O O O Ge O", "tags": "111000101110100101011000000101000111100011001001010100101011011010010101222211222112211111121122212121211122111121112212211112222212212122211122111111111", "positions_angstrom": [[8.918, 4.969, 11.441], [8.905, 5.423, 9.89], [5.774, 8.923, 10.05], [1.648, 9.165, 5.669], [3.771, 7.743, 5.291], [7.476, 1.032, 5.932], [3.348, 0.684, 11.801], [8.667, 5.42, 8.345], [9.412, 1.216, 17.522], [1.844, 0.636, 12.394], [5.179, 3.354, 11.416], [5.131, 8.196, 6.078], [9.336, 7.23, 14.305], [7.151, 5.95, 8.225], [3.136, 3.356, 7.234], [8.065, 8.685, 12.456], [9.757, 3.975, 6.323], [8.309, 3.471, 11.513], [4.71, 3.02, 7.206], [3.4, 1.696, 10.534], [1.703, 4.192, 9.558], [0.182, 9.459, 6.285], [2.316, 7.725, 5.988], [6.136, 0.165, 7.954], [9.752, 8.157, 5.948], [8.655, 4.036, 7.512], [6.038, 0.501, 6.395], [3.674, 9.699, 11.379], [9.465, 2.635, 5.518], [1.213, 3.982, 11.173], [4.958, 1.707, 6.268], [1.26, 6.576, 5.568], [10.224, 6.617, 6.133], [4.574, 8.379, 11.034], [4.421, 1.339, 12.922], [4.9, 2.288, 10.245], [9.232, 10.168, 17.823], [5.891, 5.716, 7.236], [1.317, 1.88, 8.536], [0.708, 3.971, 7.04], [6.468, 10.291, 9.553], [5.084, 3.002, 13.02], [0.189, 0.71, 8.695], [9.818, 6.382, 7.704], [9.796, 0.138, 12.308], [0.458, 9.828, 7.861], [9.933, 0.17, 5.569], [5.869, 1.024, 10.39], [9.016, 1.282, 6.286], [0.462, 2.513, 11.232], [6.062, 6.858, 6.062], [0.38, 0.159, 10.169], [9.345, 1.273, 7.906], [4.539, 5.926, 8.128], [3.567, 7.584, 9.963], [2.402, 7.455, 7.598], [8.148, 6.053, 12.314], [9.585, 5.311, 5.395], [0.481, 0.958, 11.59], [2.316, 4.231, 12.27], [4.741, 8.423, 7.649], [4.956, 7.565, 12.296], [8.012, 7.301, 13.395], [5.104, 2.772, 8.751], [8.276, 10.156, 11.874], [5.697, 9.625, 5.572], [1.774, 3.389, 8.105], [0.034, 5.026, 11.614], [5.662, 4.224, 6.637], [4.085, 3.7, 14.011], [3.788, 7.325, 8.404], [7.996, 10.175, 10.216], [4.557, 4.986, 21.974], [8.057, 10.239, 21.992], [6.307, 2.322, 20.877], [8.057, 1.207, 20.599], [8.188, 7.397, 16.771], [7.426, 0.85, 12.56], [6.309, 8.944, 22.361], [4.558, 3.733, 20.389], [8.061, 8.988, 20.406], [10.583, 1.448, 16.404], [2.965, 7.934, 18.739], [6.305, 6.134, 22.406], [6.304, 0.888, 22.413], [10.117, 4.952, 17.93], [6.091, 7.669, 18.746], [2.575, 5.023, 14.22], [1.084, 8.439, 18.221], [4.669, 7.455, 14.438], [6.516, 10.063, 18.0], [4.557, 1.206, 20.592], [9.68, 6.342, 16.12], [1.496, 4.241, 18.366], [4.556, 10.24, 21.988], [1.057, 1.207, 20.592], [1.057, 4.988, 21.979], [8.006, 3.899, 18.111], [4.559, 8.986, 20.405], [6.095, 1.302, 17.277], [8.056, 4.986, 21.977], [0.812, 7.364, 16.594], [2.807, 0.89, 22.41], [5.779, 1.189, 15.28], [4.176, 0.549, 17.517], [3.086, 5.322, 18.172], [2.809, 7.576, 20.886], [9.804, 3.694, 22.352], [0.583, 4.97, 14.781], [6.459, 5.022, 17.729], [4.599, 9.14, 18.256], [2.222, 1.41, 17.062], [9.81, 8.947, 22.362], [8.004, 8.596, 18.266], [9.709, 2.304, 18.707], [1.616, 10.088, 17.428], [8.058, 6.462, 20.594], [9.806, 2.325, 20.881], [1.615, 3.395, 16.5], [9.808, 7.577, 20.887], [2.809, 6.135, 22.407], [4.194, 5.744, 15.596], [8.679, 4.423, 16.056], [9.78, 7.753, 18.854], [2.495, 2.457, 18.735], [2.808, 3.695, 22.344], [1.052, 3.734, 20.395], [9.808, 0.89, 22.413], [2.807, 2.323, 20.875], [8.056, 3.734, 20.392], [2.8, 1.235, 15.146], [9.807, 6.135, 22.407], [1.059, 6.459, 20.593], [8.091, 1.96, 16.847], [1.057, 8.985, 20.405], [10.204, 3.327, 15.493], [1.057, 10.241, 21.988], [6.308, 7.577, 20.885], [6.306, 3.692, 22.346], [4.768, 6.078, 17.479], [4.692, 8.031, 16.6], [6.653, 7.206, 14.228], [4.558, 6.459, 20.588], [2.807, 8.947, 22.359], [8.005, 2.47, 12.94], [1.064, 9.164, 14.5], [9.463, 2.501, 13.848], [0.637, 7.624, 10.265], [4.138, 9.397, 14.269], [6.473, 2.562, 18.72], [6.579, 3.167, 13.617], [4.3, 0.541, 14.691], [2.832, 6.833, 13.738]]}, "run_times": ["melt and quench of 2 cells with the learned potential PET-MAD, 64 runs (153 atoms): 1,929 to 5,661 s each on 4 vCPUs (AMD EPYC, Intel Xeon).", "r²SCAN relaxation, 128 runs (153 atoms): 96 to 841 s each on 16 vCPUs (AMD EPYC, Intel Xeon).", "HSE06 single point, 4 runs (153 atoms): 446 to 728 s each on 16 vCPUs (AMD EPYC, Intel Xeon)."]}